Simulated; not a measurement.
{"formula": "Mg5PtAu2", "space_group": "Pbam", "property": "orbital make-up of the electronic states", "method": {"name": "r²SCAN, with Löwdin's projections of the states", "program": "our DFT code", "known_error": "In our tests on 61 crystals, our DFT code and VASP agreed within 0.05 eV on a centre and 1 point on a share nine times in ten, but another choice of orbitals often changes a share by 10 to 60% of itself, and typically moves a centre by 0.1 eV, or by 0.3 for an early metal's d and 0.7 for a metal's p."}, "notes": ["Our DFT code projects the states on free atoms' orbitals, made orthogonal by Löwdin's method, and our own script averages over energy, so counts and shares are approximate.", "A shell's centre is the mean energy of the middle 80% of its filled states, over all its element's atoms, and its marks are the means around their 10% and 90% points. Its count includes its share of the bonds, so a formally empty shell has one too.", "Energies are from the Fermi level, and states are counted down to −12 eV. A shell may have gaps between its marks, so its centre is a mean and needn't be a level. Weight in a distant band can pull a mark far out, and the centre too.", "Densities of states are of both spins, and are converged to about 5%, except beside narrow peaks and in dips. Those at the Fermi level are averaged over about 0.1 eV, so beside a steep edge they take in its tail.", "These states are calculated without spin–orbit coupling, which would split Au 5d and Pt 5d."], "caution": "Some of these results are doubtful; see the notes after them.", "values": {"filled_shells": {"Pt 5d": {"electrons_per_atom": 9.5, "centre_eV": -3.27, "lower_mark_eV": -4.4, "upper_mark_eV": -2.3}, "Au 5d": {"electrons_per_atom": 9.8, "centre_eV": -5.13, "lower_mark_eV": -5.8, "upper_mark_eV": -4.1}}, "states_at_the_fermi_level_per_eV_per_atom": 0.33, "mean_states_per_eV_per_atom_in_ranges_from_the_fermi_level": {"−1.5 to 0 eV": 0.29, "−0.3 to 0 eV": 0.33, "0 to 0.3 eV": 0.33, "0 to 1.5 eV": 0.29}, "shares_at_the_fermi_level_percent": {"Pt 5d": 8, "Au 5d": 3, "the rest": 89}, "states_at_the_fermi_level_per_eV_per_atom_of_its_element": {"Pt 5d": 0.2, "Au 5d": 0.044}}, "structure": {"cell": {"a": 5.753, "b": 11.109, "c": 4.481}, "sites": [["Mg", "2a", 0, 0, 0], ["Mg", "4g", 0.1248, 0.2692, 0], ["Mg", "4h", 0.1607, 0.6048, 0.5], ["Pt", "2c", 0, 0.5, 0], ["Au", "4h", 0.1335, 0.8589, 0.5]], "relaxed_in": "r²SCAN", "starting_structure": "a calculated one from the Alexandria database"}, "ground_state": {"method": "r²SCAN", "program": "our DFT code", "energy_above_hull_meV_per_atom": 32, "magnetic_order": "none"}, "notes_on_the_results": {"notes": ["Within 1.5 eV of the Fermi level the density of states, per eV and atom and averaged over about 0.1 eV, is highest (0.35) at −0.05 eV. Within 1.5 eV of the Fermi level it is lowest (0.25) at the lower end of that range.", "The rest of the states lies in shells that aren't named, such as most elements' outer s, or in no orbital, as between the atoms. At the Fermi level it is so large that the named shells are a poor description. Most metals' empty p shells aren't projected on, so their neighbours' counts and shares take in part of that weight."]}, "run_times": {"this_property": ["Our DFT code, r²SCAN single point with density of states (16 atoms, 192 k-points, 1,080-point k-mesh for the density of states): 84 s on 16 vCPUs (Intel Xeon)."]}}